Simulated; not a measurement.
{"formula": "AcPt3Zn2", "space_group": "P6/mmm", "property": "orbital make-up of the electronic states", "method": {"name": "r²SCAN, with Löwdin's projections of the states", "program": "our DFT code", "known_error": "In our tests on 61 crystals, our DFT code and VASP agreed within 0.05 eV on a centre and 1 point on a share nine times in ten, but another choice of orbitals often changes a share by 10 to 60% of itself, and typically moves a centre by 0.1 eV, or by 0.3 for an early metal's d and 0.7 for a metal's p."}, "notes": ["Our DFT code projects the states on free atoms' orbitals, made orthogonal by Löwdin's method, and our own script averages over energy, so counts and shares are approximate.", "A shell's centre is the mean energy of the middle 80% of its filled states, over all its element's atoms, and its marks are the means around their 10% and 90% points. Its count includes its share of the bonds, so a formally empty shell has one too.", "In our tests against measurement (in arXiv:1505.05245 and arXiv:2007.11150), r²SCAN put the d states of Zn and Cd 1.6 to 3.2 eV too high.", "Energies are from the Fermi level, and states are counted down to −12 eV, or −17 for Ac 6d and Zn 3d. A shell may have gaps between its marks, so its centre is a mean and needn't be a level. Weight in a distant band can pull a mark far out, and the centre too.", "Densities of states are of both spins, and are converged to about 5%, except beside narrow peaks and in dips. Those at the Fermi level are averaged over about 0.1 eV, so beside a steep edge they take in its tail.", "The d shell of Ac is wide enough to take in part of the neighbours' states, so its weight in the filled states and at the Fermi level can be too high.", "The f shell of Ac is empty in the free atom, so its count is mixed in from other states, and its weight in the filled states and at the Fermi level depends much on the projection.", "These states are calculated without spin–orbit coupling, which would split Pt 5d."], "caution": "Some of these results are doubtful; see the notes after them.", "structure": {"cell": {"a": 5.653, "c": 4.006}, "sites": [["Ac", "1a", 0, 0, 0], ["Pt", "3g", 0.5, 0, 0.5], ["Zn", "2c", "1/3", "2/3", 0]], "relaxed_in": "r²SCAN", "starting_structure": "a calculated one from the Alexandria database"}, "values": {"filled_shells": {"Ac 6d": {"electrons_per_atom": 2.4, "centre_eV": -3.61, "lower_mark_eV": -7.2, "upper_mark_eV": -0.5}, "Ac 5f": {"electrons_per_atom": 0.6, "centre_eV": -3.36, "lower_mark_eV": -6.6, "upper_mark_eV": -0.6}, "Pt 5d": {"electrons_per_atom": 9.1, "centre_eV": -3.48, "lower_mark_eV": -5.7, "upper_mark_eV": -1.8}, "Zn 3d": {"electrons_per_atom": 9.9, "centre_eV": -7.61, "lower_mark_eV": -7.9, "upper_mark_eV": -6.6}}, "states_at_the_fermi_level_per_eV_per_atom": 0.32, "mean_states_per_eV_per_atom_in_ranges_from_the_fermi_level": {"−1.5 to 0 eV": 0.36, "−0.3 to 0 eV": 0.31, "0 to 0.3 eV": 0.34, "0 to 1.5 eV": 0.45}, "shares_at_the_fermi_level_percent": {"Pt 5d": 25, "Ac 6d": 25, "Ac 5f": 7, "Zn 3d": 1, "the rest": 42}, "states_at_the_fermi_level_per_eV_per_atom_of_its_element": {"Ac 6d": 0.48, "Ac 5f": 0.13, "Pt 5d": 0.16, "Zn 3d": 0.011}}, "ground_state": {"method": "r²SCAN", "program": "our DFT code", "energy_above_hull_meV_per_atom": 0, "magnetic_order": "none"}, "notes_on_the_results": {"notes": ["Within 1.5 eV of the Fermi level the density of states, per eV and atom and averaged over about 0.1 eV, is highest (0.84) at +1.30 eV. Within 1.5 eV of the Fermi level it is lowest (0.26) at −0.35 eV.", "The rest of the states lies in shells that aren't named, such as most elements' outer s, or in no orbital, as between the atoms. At the Fermi level it is so large that the named shells are a poor description. Most metals' empty p shells aren't projected on, so their neighbours' counts and shares take in part of that weight."]}, "run_times": {"this_property": ["Our DFT code, r²SCAN single point with density of states (6 atoms, 441 k-points, 3,136-point k-mesh for the density of states): 58 s on 4 vCPUs (Intel Xeon)."]}}